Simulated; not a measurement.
{"material": "amorphous Si₆₉Ge₃₁ oxide", "family": "silicate glasses and oxynitrides", "design": {"base": "Si", "second": "Ge", "second_percent": 31, "third": null, "third_percent": 0, "fourth": null, "fourth_percent": 0, "nitrogen": 0}, "nominal_atomic_percent": {"Ge": 10.33, "O": 66.67, "Si": 23.0}, "method": "One cell of this glass, which learned potentials quenched from the melt and DFT then relaxed. One cell's values scatter about the glass's. Springs kept the hot anions from pairing. So fast a quench leaves more disorder than a real glass has, and the composition may really crystallise or unmix. VASP then calculated the cells in r²SCAN+rVV10 at one k-point, without spin. A cell counts as relaxed if no force is over 0.15 eV/Å. A learned potential proposes how the ions follow a strain or a field, and directions in which it slides are pinned. That can leave one cell's modulus a fifth too high. The moduli are Voigt's averages, an upper bound. Neighbours are counted within 1.32 times the cation's usual distance to its three nearest anions, and their means are over the cations. The mean bond length averages each kind of bond's median. The formation energy is from the elements' crystals and molecules, whose runs had their own cutoff and k-meshes, with no correction. The electrons' responses are plain r²SCAN's. The spectrum is of independent electrons on a finer mesh, with the empty bands raised by HSE06's shift. Tauc's line is fitted where α is 30,000 to 100,000 per cm, and no gap is given where it ends well below the cells' lowest transitions. The index is at 633 nm, from ε∞ in a finite field, with that spectrum's dispersion.", "check_against_measurements": {"summary": "Against measurements on dense films and bulk glasses of oxides and oxynitrides, this method's mean error, and its root-mean-square error in a change, were: density 1% low and 5% (45 cases); Young's modulus 18% low and 21% (29 cases); index 1% high and 3% (34 cases); dielectric constant κ 3% low and 37% (76 cases); Tauc gap 13% low and 23% (31 cases, and 1 with no value). Over amorphous materials of all sorts, they were 1% high and 2% for 50 bond lengths, and 1% high and 13% for 53 coordination numbers. No formation energy or thermal conductivity was compared.", "properties": {"density": {"bar": "met", "least_change_taken_as_resolved": "12%"}, "Young's modulus": {"bar": "missed, with an error in a change of 21% (23% among films), against a bar of 11% and 64% for predicting no change", "least_change_taken_as_resolved": "26%"}, "refractive index": {"bar": "missed, with an error in a change of 4.1% among films, against a bar of 3.5% and 19% for predicting no change", "least_change_taken_as_resolved": "7%"}, "dielectric constant κ": {"bar": "missed, with an error in a change of 37% (45% among films), against a bar of 15% and 90% for predicting no change", "least_change_taken_as_resolved": "57%"}, "Tauc gap": {"bar": "missed, with an error in a change of 23%, against a bar of 9% and 39% for predicting no change", "least_change_taken_as_resolved": "26%"}, "mean bond length": {"bar": "missed, with an error in a change of 2.7% among films, against a bar of 2% and 22% for predicting no change", "least_change_taken_as_resolved": "4%"}, "mean coordination number": {"bar": "missed, with an error in a change of 13% (15% among films), against a bar of 10% and 69% for predicting no change", "least_change_taken_as_resolved": "17%"}}}, "atoms_in_the_cell": {"Ge": 10, "O": 66, "Si": 23}, "density_g_per_cm3": 2.553, "youngs_modulus_gpa": 57.745, "mean_coordination": 4.0, "mean_bond_length_angstrom": 1.656, "formation_energy_ev_per_atom": -2.604, "static_dielectric_constant": 4.016, "refractive_index": 1.486, "tauc_gap_ev": 6.155, "bulk_modulus_gpa": 27.138, "shear_modulus_gpa": 25.208, "electronic_dielectric_constant": 2.183, "hse06_gap_between_levels_at_gamma_ev": 6.253, "failures": [], "structure_from_the_learned_potential": {"cubic_cell_side_angstrom": 11.704, "positions_angstrom": {"Ge": [[9.911, 0.118, 9.018], [10.068, 6.441, 4.328], [0.336, 9.687, 9.412], [2.979, 5.308, 5.99], [10.372, 2.653, 2.21], [10.408, 9.774, 4.407], [8.758, 0.402, 3.683], [3.191, 11.005, 9.502], [1.211, 4.112, 3.507], [6.977, 7.843, 7.333]], "O": [[5.697, 2.326, 6.761], [1.868, 10.174, 8.708], [9.823, 1.019, 2.462], [10.375, 5.971, 2.66], [1.239, 5.789, 3.004], [8.781, 0.856, 10.105], [10.257, 6.807, 10.874], [10.105, 3.144, 6.111], [9.018, 10.514, 8.264], [4.457, 2.63, 11.018], [0.277, 5.362, 0.606], [1.888, 4.238, 5.106], [11.234, 11.16, 9.935], [11.009, 8.778, 8.324], [0.006, 10.665, 3.693], [2.086, 3.239, 2.263], [6.868, 10.665, 10.245], [9.436, 5.118, 7.64], [4.514, 8.852, 4.07], [7.25, 3.73, 8.39], [3.272, 10.724, 11.236], [6.588, 8.445, 8.901], [5.021, 2.376, 4.264], [7.982, 5.919, 9.619], [7.158, 1.031, 3.453], [11.542, 2.484, 0.941], [10.984, 5.588, 5.566], [8.919, 3.485, 1.807], [3.109, 1.023, 9.321], [7.034, 5.098, 2.707], [4.637, 9.902, 1.666], [0.663, 8.665, 10.765], [6.397, 1.277, 9.026], [0.338, 7.793, 1.552], [5.693, 8.342, 6.282], [2.087, 1.905, 11.621], [4.861, 11.49, 3.71], [10.636, 8.073, 4.239], [5.784, 6.521, 4.395], [8.899, 10.352, 3.686], [8.387, 6.248, 4.688], [3.433, 6.929, 5.507], [8.141, 1.621, 7.128], [4.652, 10.32, 8.828], [9.573, 0.808, 5.171], [6.483, 3.625, 0.665], [2.455, 5.438, 7.649], [1.379, 0.786, 2.294], [10.466, 10.027, 6.118], [10.096, 4.465, 10.602], [11.295, 3.379, 3.547], [2.536, 10.326, 3.246], [0.807, 5.567, 9.749], [2.318, 3.46, 9.435], [5.085, 8.842, 10.995], [2.751, 8.405, 0.619], [10.57, 1.104, 7.724], [0.22, 4.132, 7.681], [6.834, 4.13, 5.113], [6.646, 1.157, 11.599], [5.069, 1.662, 1.807], [8.644, 8.279, 6.968], [6.956, 6.101, 7.277], [8.166, 5.626, 0.462], [0.868, 10.242, 1.188], [4.427, 4.391, 5.966]], "Si": [[4.846, 7.642, 5.073], [7.922, 5.175, 8.189], [7.671, 4.421, 1.412], [9.016, 5.72, 10.819], [10.645, 4.514, 6.756], [4.136, 10.141, 3.19], [11.339, 5.54, 10.838], [7.019, 5.501, 4.25], [5.618, 2.289, 0.412], [1.371, 2.09, 1.337], [1.468, 4.596, 8.622], [6.865, 2.259, 7.849], [3.958, 9.441, 0.283], [3.003, 2.284, 10.345], [5.54, 1.191, 3.29], [7.189, 0.537, 10.231], [1.163, 8.778, 0.587], [9.774, 9.358, 7.411], [5.481, 3.3, 5.498], [0.113, 6.262, 1.944], [1.174, 10.929, 2.619], [9.622, 1.671, 6.518], [5.799, 9.57, 9.72]]}}, "structure_relaxed_by_dft": {"cubic_cell_side_angstrom": 11.645, "positions_angstrom": {"Ge": [[9.895, 0.104, 8.969], [10.02, 6.411, 4.338], [0.37, 9.6, 9.343], [2.95, 5.288, 5.963], [10.317, 2.637, 2.167], [10.338, 9.74, 4.389], [8.696, 0.402, 3.618], [3.22, 10.927, 9.415], [1.208, 4.087, 3.481], [6.951, 7.785, 7.296]], "O": [[5.633, 2.263, 6.731], [1.908, 10.067, 8.633], [9.738, 0.999, 2.361], [10.295, 5.961, 2.659], [1.214, 5.781, 3.025], [8.78, 0.858, 10.066], [10.173, 6.804, 10.789], [9.98, 3.14, 6.094], [8.978, 10.429, 8.257], [4.454, 2.611, 10.928], [0.266, 5.384, 0.612], [1.908, 4.174, 5.074], [11.24, 11.093, 9.865], [10.983, 8.697, 8.249], [11.627, 10.629, 3.655], [2.095, 3.264, 2.208], [6.875, 10.589, 10.265], [9.401, 5.14, 7.626], [4.489, 8.827, 4.055], [7.266, 3.642, 8.3], [3.289, 10.669, 11.156], [6.626, 8.382, 8.88], [4.95, 2.413, 4.234], [7.876, 5.841, 9.585], [7.101, 1.073, 3.443], [11.493, 2.513, 0.892], [10.961, 5.543, 5.546], [8.868, 3.49, 1.793], [3.111, 1.003, 9.227], [6.99, 5.068, 2.736], [4.642, 9.885, 1.66], [0.675, 8.582, 10.709], [6.384, 1.219, 8.992], [0.321, 7.801, 1.584], [5.649, 8.315, 6.279], [2.096, 1.862, 11.54], [4.811, 11.465, 3.717], [10.607, 8.036, 4.283], [5.744, 6.489, 4.412], [8.815, 10.288, 3.662], [8.344, 6.214, 4.719], [3.384, 6.913, 5.473], [8.076, 1.494, 7.036], [4.701, 10.25, 8.773], [9.576, 0.829, 5.065], [6.434, 3.644, 0.661], [2.404, 5.44, 7.611], [1.344, 0.828, 2.299], [10.397, 10.027, 6.096], [10.015, 4.452, 10.579], [11.235, 3.345, 3.523], [2.509, 10.287, 3.204], [0.783, 5.536, 9.703], [2.313, 3.438, 9.376], [5.079, 8.763, 10.951], [2.743, 8.375, 0.65], [10.53, 1.08, 7.653], [0.208, 4.065, 7.65], [6.801, 4.091, 5.134], [6.653, 1.176, 11.567], [5.011, 1.668, 1.787], [8.613, 8.217, 6.9], [6.897, 6.042, 7.23], [8.109, 5.654, 0.493], [0.861, 10.239, 1.138], [4.412, 4.393, 6.013]], "Si": [[4.804, 7.622, 5.064], [7.871, 5.119, 8.141], [7.619, 4.431, 1.422], [8.932, 5.712, 10.773], [10.58, 4.484, 6.736], [4.11, 10.113, 3.177], [11.257, 5.535, 10.79], [6.977, 5.468, 4.278], [5.594, 2.294, 0.405], [1.375, 2.101, 1.302], [1.447, 4.566, 8.581], [6.833, 2.172, 7.785], [3.959, 9.393, 0.289], [3.004, 2.254, 10.263], [5.48, 1.22, 3.277], [7.192, 0.521, 10.213], [1.156, 8.753, 0.592], [9.731, 9.296, 7.373], [5.429, 3.283, 5.501], [0.097, 6.265, 1.96], [1.15, 10.904, 2.587], [9.568, 1.632, 6.453], [5.823, 9.498, 9.698]]}}, "run_times": ["melt and quench on the learned potential PET-MAD-S 1.6, 2 runs (99 atoms): 3,506 to 3,688 s each on 4 vCPUs (Intel Xeon).", "r²SCAN+rVV10 relaxation in VASP, 6 runs (99 to 102 atoms): 552 to 1,271 s each on 16 vCPUs (AMD EPYC, Intel Xeon).", "r²SCAN response to a field in VASP, 4 runs (99 to 102 atoms): 1,110 to 2,840 s each on 16 vCPUs (AMD EPYC, Intel Xeon).", "r²SCAN response to a field in VASP (again, by damped steps, as the Born charges had missed their sum rule), 3 runs (99 atoms): 1,234 to 3,696 s each on 16 vCPUs (AMD EPYC).", "r²SCAN+rVV10 force constants in VASP, 4 runs (99 to 102 atoms): 1,093 to 1,314 s each on 16 vCPUs (AMD EPYC, Intel Xeon).", "r²SCAN+rVV10 elastic constants in VASP, 5 runs (99 to 102 atoms): 1,538 to 2,593 s each on 16 vCPUs (AMD EPYC, Intel Xeon).", "HSE06 levels in VASP, 4 runs (99 to 102 atoms): 191 to 420 s each on 16 vCPUs (AMD EPYC, Intel Xeon).", "r²SCAN optical spectrum in VASP, 4 runs (99 to 102 atoms): 524 to 1,480 s each on 16 vCPUs (AMD EPYC, Intel Xeon).", "melt and quench on the learned potential PET-MAD-S 1.6 (with VASP's single points, to correct its pressure), 4 runs (99 to 102 atoms): 5,595 to 6,265 s each on 4 vCPUs (AMD EPYC).", "r²SCAN+rVV10 elastic constants in VASP, with no result: 1,798 s on 16 vCPUs (AMD EPYC)."]}